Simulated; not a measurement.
{"formula": "Na6CdCl8", "space_group": "Fm-3m", "property": "orbital make-up of the electronic states", "method": {"name": "r²SCAN, with Löwdin's projections of the states", "program": "our DFT code", "known_error": "In our tests on 61 crystals, our DFT code and VASP agreed within 0.05 eV on a centre and 1 point on a share nine times in ten, but another choice of orbitals often changes a share by 10 to 60% of itself, and typically moves a centre by 0.1 eV, or by 0.3 for an early metal's d and 0.7 for a metal's p."}, "notes": ["Our DFT code projects the states on free atoms' orbitals, made orthogonal by Löwdin's method, and our own script averages over energy, so counts and shares are approximate.", "A shell's centre is the mean energy of the middle 80% of its filled states, over all its element's atoms, and its marks are the means around their 10% and 90% points. Its count includes its share of the bonds, so a formally empty shell has one too.", "In our tests against measurement (in arXiv:1505.05245 and arXiv:2007.11150), r²SCAN put the d states of Zn and Cd 1.6 to 3.2 eV too high.", "Energies are from the valence-band top, and states are counted down to −17 eV. A shell may have gaps between its marks, so its centre is a mean and needn't be a level. Weight in a distant band can pull a mark far out, and the centre too.", "The shares of the highest filled and the lowest empty state are means over any states that are degenerate with them. Those within 0.3 eV can differ, since a flatter band nearby can outweigh that state.", "The remaining notes are on the crystal's structure and ground state.", "The gap of a halide in r²SCAN is typically 25 to 35% too narrow, by our tests."], "caution": "Some of these results are doubtful; see the notes after them.", "values": {"filled_shells": {"Cd 4d": {"electrons_per_atom": 10.0, "centre_eV": -6.2, "lower_mark_eV": -6.3, "upper_mark_eV": -5.8}, "Cl 3p": {"electrons_per_atom": 5.7, "centre_eV": -1.05, "lower_mark_eV": -2.1, "upper_mark_eV": -0.3}}, "shares_within_0.3_eV_of_the_valence_band_top_percent": {"Cl 3p": 94, "Cd 4d": 6, "the rest": 1}, "shares_within_0.3_eV_of_the_conduction_band_bottom_percent": {"Cl 3p": 18, "the rest": 82}, "shares_of_the_highest_filled_state_percent": {"Cl 3p": 94, "Cd 4d": 6}, "shares_of_the_lowest_empty_state_percent": {"Cl 3p": 15, "the rest": 85}}, "structure": {"cell": {"a": 11.217}, "sites": [["Na", "24d", 0, 0.25, 0.25], ["Cd", "4a", 0, 0, 0], ["Cl", "8c", 0.25, 0.25, 0.25], ["Cl", "24e", 0.2361, 0, 0]], "relaxed_in": "r²SCAN", "starting_structure": "a calculated one from the Materials Project"}, "ground_state": {"method": "r²SCAN", "program": "our DFT code", "energy_above_hull_meV_per_atom": 0, "magnetic_order": "none"}, "notes_on_the_results": {"notes": ["The rest of the states lies in shells that aren't named, such as most elements' outer s, or in no orbital, as between the atoms. At the conduction-band bottom it is so large that the named shells are a poor description. Most metals' empty p shells aren't projected on, so their neighbours' counts and shares take in part of that weight."]}, "run_times": {"this_property": ["Our DFT code, r²SCAN single point with density of states (15 atoms, 4×4×4 k-mesh, 9×9×9 k-mesh for the density of states): 9 s on 16 vCPUs (AMD EPYC)."]}}